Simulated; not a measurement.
{"formula": "Fe8O9", "space_group": "P-1", "property": "magnetic ground state among collinear orders", "method": {"name": "r²SCAN+U (U = 2.5 eV on Fe)", "program": "dft", "known_error": "On oxides and halides with a U in our tests, it told rightly whether a magnet has a net moment or is an antiferromagnet in 158 of 184, missed measured ordered moments by 0.3 μB on average, and gave an order to 10 of 11 that really have none. Its competing phases and elements may have used one too. Put on one zero, their energies agreed within 0.13 meV per atom in nine of ten, but about one magnetic run in fifty ended in another state."}, "notes": ["The moments are spins alone, and a site's is that within a sphere whose radius is about 0.4 of its atom's shortest bond.", "A label such as Fe8 counts that element's sites, in the structure's order.", "In our tests on oxides, the gap in r²SCAN with a U missed measured ones by 0.5 eV on average, and was about as often too wide as too narrow."], "caution": "Some of these results are doubtful; see the notes after them.", "structure": {"cell": {"a": 6.1, "b": 6.777, "c": 9.145, "alpha": 103.23, "beta": 90.32, "gamma": 102.65}, "sites": [["Fe", "1a", 0, 0, 0], ["Fe", "1d", 0.5, 0, 0], ["Fe", "2i", 0.006, 0.0093, 0.3306], ["Fe", "2i", 0.1641, 0.6582, 0.4374], ["Fe", "2i", 0.1685, 0.6723, 0.779], ["Fe", "2i", 0.1719, 0.6542, 0.1122], ["Fe", "2i", 0.3368, 0.335, 0.8885], ["Fe", "2i", 0.3409, 0.3334, 0.5586], ["Fe", "2i", 0.4879, 0.0194, 0.3329], ["O", "2i", 0.061, 0.3446, 0.0535], ["O", "2i", 0.0681, 0.3364, 0.7216], ["O", "2i", 0.0814, 0.3452, 0.4113], ["O", "2i", 0.2197, 0.9689, 0.1608], ["O", "2i", 0.2363, 0.9892, 0.5076], ["O", "2i", 0.2687, 0.0143, 0.8436], ["O", "2i", 0.3891, 0.6692, 0.6029], ["O", "2i", 0.3929, 0.652, 0.9563], ["O", "2i", 0.4092, 0.6929, 0.2902]], "relaxed_in": "r²SCAN+U (U = 2.5 eV on Fe)", "starting_structure": "a calculated one from the Materials Project"}, "values": {"magnetic_order": "antiferromagnetic", "kind_of_order_is_decided_in_this_method": true, "net_moment_μB_per_formula_unit": 0.0, "site_moments_μB": {"Fe8": [3.44, -3.44], "Fe7": [3.41, -3.41], "Fe6": [3.91, -3.91], "Fe4": [3.95, -3.95], "Fe5": [3.44, -3.44], "Fe3": [3.39, -3.39], "Fe1": [3.4, -3.4], "Fe9": [3.38, -3.38], "Fe2": [3.37, -3.37], "O5": [0.06, -0.06], "O4": [0.11, -0.11], "O1": [0.17, -0.17], "O3": [0.04, -0.04], "O2": [0.03, -0.03], "O8": [0.16, -0.16], "O7": [0.11, -0.11]}, "list_of_orders": [{"order": "the ground state's order (spins opposed in none of the Fe8–Fe9 pairs at 2.93 Å, none of the Fe3–Fe9 pairs at 2.93 Å, all of the Fe3–Fe5 pairs at 2.95 Å, none of the Fe8–Fe9 pairs at 2.95 Å, all at 4.11 Å, all at 4.15 Å and all of the Fe1–Fe6 pairs at 4.17 Å)", "energy_meV_per_magnetic_atom": -41}, {"order": "spins opposed in all of the Fe8–Fe9 pairs at 2.93 Å, all of the Fe3–Fe9 pairs at 2.93 Å, all of the Fe3–Fe5 pairs at 2.95 Å, all of the Fe8–Fe9 pairs at 2.95 Å, all at 4.11 Å, all at 4.15 Å and all of the Fe1–Fe6 pairs at 4.17 Å", "energy_meV_per_magnetic_atom": -39}, {"order": "spins opposed in all of the Fe8–Fe9 pairs at 2.93 Å, all of the Fe3–Fe9 pairs at 2.93 Å, none of the Fe3–Fe5 pairs at 2.95 Å, none of the Fe8–Fe9 pairs at 2.95 Å, none at 4.11 Å, all at 4.15 Å and none of the Fe1–Fe6 pairs at 4.17 Å", "energy_meV_per_magnetic_atom": -28}, {"order": "parallel spins", "energy_meV_per_magnetic_atom": 0}]}, "ground_state": {"method": "r²SCAN+U", "program": "dft", "energy_above_hull_meV_per_atom": 46}, "notes_on_the_results": {"notes": ["By their coarse meshes of k-points, the list's energies can be several meV off.", "The crystal's relaxation began in space group P1 with 34 atoms in the primitive cell, and ended within 0.03 Å of the higher symmetry of space group P-1.", "The lowest calculated mixture of competing phases rests on the fitted energy of Fe, with which that metal's compounds are usually off by 0.1 eV for each of its atoms, and seldom by over 0.3. Alloys and other metal-rich compounds of Fe are left out in r²SCAN+U, and one of them might lower the mixture.", "Spins are parallel out to 2.92 Å, and opposed in all of the Fe3–Fe5 pairs at 2.96 Å and in all of the Fe4–Fe6 pairs at 2.97 Å. The spins form alternating (001) layers, 1.1 Å apart. The pairs that O bridges at over 140° are Fe–O–Fe at 4.16 to 4.41 Å (165 to 177°), all opposed.", "This is the lowest state found from 57 collinear starts. The list's distances and energies, per Fe, are from rougher runs with fewer k-points, on the structure relaxed from parallel spins. With the two compared states relaxed and with the full k-points, this state lies 49 meV per Fe below parallel spins. The list leaves out further states, from −27 up.", "The electrons with a U may settle in several states, and this is the lowest that a search found in this cell."]}}